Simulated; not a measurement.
{"formula": "CoRu4Ir4", "space_group": "I4/mmm", "property": "magnetic ordering temperature, exchange couplings and magnons", "method": {"name": "r²SCAN linear response, with a classical Monte Carlo", "program": "The DFT code and UppASD 6.0.2"}, "notes": ["The spins are turned slightly, with all the electrons free to relax, and the energy is mapped on E = −Σ J e·e over pairs of unit vectors, so a positive J favours parallel spins.", "The Curie–Weiss temperature is much rougher than an ordering temperature, and can have the wrong sign where couplings compete.", "A coupling's neighbours are the number of such pairs that an atom of its first site has, on average.", "The values leave out spin–orbit coupling.", "The remaining notes are on the crystal's structure and ground state.", "r²SCAN puts the magnetic metals Cr, Fe and Co too low in energy beside many of their compounds, so one that has been made can seem unstable, most of all where that element is among its competing phases.", "r²SCAN can give a metal moments that are too large, or that the real one lacks, and can choose the wrong order."], "caution": "Some of these results are doubtful; see the notes after them.", "structure": {"cell": {"a": 8.039, "c": 3.779}, "sites": [["Co", "2a", 0, 0, 0], ["Ru", "8i", 0.3373, 0, 0], ["Ir", "8h", 0.3331, 0.3331, 0]], "relaxed_in": "r²SCAN", "starting_structure": "a calculated one from the Alexandria database"}, "values": {"curie_temperature_K": 210, "mean_field_temperature_K": 244, "curie_weiss_temperature_K": 244, "model_keeps_the_order": true, "magnon_bandwidth_meV": 151, "mean_spins_with_what_they_induce_μB": {"Co": 1.23}, "chief_couplings": [{"pair": "Co–Co", "distance_Å": 3.78, "neighbours": 2, "J_meV": 2.78}, {"pair": "Co–Co", "distance_Å": 5.99, "neighbours": 8, "J_meV": 0.11}, {"pair": "Co–Co", "distance_Å": 7.56, "neighbours": 2, "J_meV": -1.97}, {"pair": "Co–Co", "distance_Å": 8.03, "neighbours": 12, "J_meV": 4.63}, {"pair": "Co–Co", "distance_Å": 8.88, "neighbours": 8, "J_meV": 0.94}, {"pair": "Co–Co", "distance_Å": 11.37, "neighbours": 4, "J_meV": -0.85}, {"pair": "Co–Co", "distance_Å": 15.11, "neighbours": 2, "J_meV": 1.02}]}, "ground_state": {"method": "r²SCAN", "program": "dft", "energy_above_hull_meV_per_atom": 72, "magnetic_order": "ferromagnetic"}, "notes_on_the_results": {"notes": ["In this calculation it is a metal.", "All of one atom's couplings add up to: Co +63.2 meV. The model fades them out between 12 and 24 Å, and each sum is of the faded ones, though the chief couplings are given whole.", "In the model this order is stable against every small turn, so no spiral, canting or other order lies lower. But the DFT code, with all the couplings that its k-mesh gives and none faded out, warned that the order is unstable. So it is doubtful that the order holds, though the model keeps it.", "The magnons are from linear spin-wave theory without anisotropy, and the stiffness D of ħω = Dq² is 1060 meV Å², the geometric mean of three principal values that run from 670 to 1300. That is an exchange stiffness A of 4.3 pJ/m. But the long waves depend too much on distant couplings for that to be given as a value. The higher magnons would be broadened by the electrons' spin flips.", "The response is on a k-mesh of 648 points, with a smearing of 0.1 eV.", "A metal's distant couplings converge slowly. In our test on 142 metals of up to 16 atoms, by the force theorem, a k-mesh 1.5 times as fine, with the couplings faded out by 36 Å, changed the mean-field temperature by a median 1%. It changed those stiffnesses and magnon speeds that we would give as values by a median 3%, and one in ten by over 14%, and it reversed the order's stability against small turns in 9 of the metals."]}, "run_times": {"this_property": ["r²SCAN single point (9 atoms, 160 k-points, spin-polarised, light settings): 19 s on 4 vCPUs (Intel Xeon).", "r²SCAN single point with exchange couplings (9 atoms, 648 k-points, spin-polarised): 7.9 min on 8 vCPUs (Intel Xeon).", "UppASD, classical Heisenberg Monte Carlo temperature scan with the model's ground state and spin waves (1 spin and 226 couplings per cell, supercells of some thousands of spins): 4.0 min on 2 vCPUs (AMD EPYC).", "Together these used 73 vCPU-minutes."]}}